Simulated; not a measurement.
{"formula": "LiYCu2As2", "space_group": "P-3m1", "property": "Bader charges", "method": {"name": "r²SCAN, with Bader's analysis of the density", "program": "our DFT code", "known_error": "In our tests on over 100 crystals, our DFT code's and VASP's mean charges of an element differed by 0.01 e in the median, and by about 0.3 e at most, in perchlorates, where our DFT code's match a calculation with all the electrons."}, "notes": ["A Bader charge is not an oxidation state: in a salt it's usually smaller, and in an alloy it also counts how the atoms share the space.", "Our own script averages the atoms' charges, and gives any maximum of the density on a bond between two like atoms of a non-metal or metalloid to those atoms.", "Electrons between the atoms, as in an electride, count as an atom's unless the density has a maximum there."], "structure": {"cell": {"a": 4.105, "c": 6.739}, "sites": [["Li", "1a", 0, 0, 0], ["Y", "1b", 0, 0, 0.5], ["Cu", "2d", "1/3", "2/3", 0.1657], ["As", "2d", "1/3", "2/3", 0.7597]], "relaxed_in": "r²SCAN", "starting_structure": "a calculated one, made by putting other elements into a structure from the Materials Project or the Crystallography Open Database and relaxing it with the learned potential PET-OMat"}, "values": {"mean_charges_e": {"Li": 0.87, "Y": 1.78, "Cu": -0.02, "As": -1.3}, "mean_basin_volumes_Å3": {"Li": 3.3, "Y": 15.3, "Cu": 14.8, "As": 25.1}}, "ground_state": {"method": "r²SCAN", "program": "our DFT code", "energy_above_hull_meV_per_atom": 4, "magnetic_order": "none"}, "run_times": {"this_property": ["Our DFT code, r²SCAN single point with Bader charges (6 atoms, 1,125 k-points): 28 s on 4 vCPUs (Intel Xeon)."]}}